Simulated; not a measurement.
{"formula": "Sr4OBr6", "space_group": "P6_3mc", "property": "electric field gradients and quadrupole couplings", "method": {"name": "r²SCAN+rVV10", "program": "dft", "known_error": "In our tests on 74 crystals, 83 quadrupole couplings of various elements lay typically 10% from the measured ones, and within 25% four times in five, though small ones can be far off."}, "notes": ["The gradients are for atoms at rest. Vzz is the tensor's principal value of largest size. A coupling is the size of eQVzz/h, for the isotope's tabulated quadrupole moment Q (Stone, IAEA, INDC(NDS)-0833, 2021). A site's number counts its element's sites in the structure's order.", "The remaining notes are on the crystal's structure and ground state.", "The gap of a halide in r²SCAN+rVV10 is typically 25 to 35% too narrow, by our tests."], "structure": {"cell": {"a": 9.835, "c": 7.522}, "sites": [["Sr", "2b", "1/3", "2/3", 0], ["Sr", "6c", 0.2002, 0.7998, 0.4135], ["O", "2b", "1/3", "2/3", 0.3138], ["Br", "6c", 0.1372, 0.8628, 0.027], ["Br", "6c", 0.4665, 0.5335, 0.7096]], "relaxed_in": "r²SCAN+rVV10", "starting_structure": "a calculated one from the Materials Project"}, "values": {"sites": {"Sr1": {"Vzz_1e21_V_per_m2": -11.3, "asymmetry": 0.0, "isotope": "87Sr", "quadrupole_coupling_size_MHz": 83.6, "highest_NQR_line_MHz": 13.9}, "Sr2": {"Vzz_1e21_V_per_m2": -9.11, "asymmetry": 0.13, "isotope": "87Sr", "quadrupole_coupling_size_MHz": 67.2, "highest_NQR_line_MHz": 11.2}, "O": {"Vzz_1e21_V_per_m2": 0.47, "asymmetry": 0.0, "isotope": "17O", "quadrupole_coupling_size_MHz": 0.29, "highest_NQR_line_MHz": 0.087}, "Br1": {"Vzz_1e21_V_per_m2": -3.25, "asymmetry": 0.48, "Vzz_axis": "at 67° to its shortest bond (to Sr)", "isotope": "79Br", "quadrupole_coupling_size_MHz": 24.3, "highest_NQR_line_MHz": 12.6}, "Br2": {"Vzz_1e21_V_per_m2": 4.88, "asymmetry": 0.49, "Vzz_axis": "at 80° to its shortest bond (to Sr)", "isotope": "79Br", "quadrupole_coupling_size_MHz": 36.4, "highest_NQR_line_MHz": 18.9}}}, "ground_state": {"method": "r²SCAN+rVV10", "program": "dft", "energy_above_hull_meV_per_atom": 0, "magnetic_order": "none"}, "notes_on_the_results": {"notes": ["By Löwdin's projections, Br1's p orbital along the axis of Vzz holds 1.84 electrons, and the two across it 1.80 each on average; Br2's p orbital along the axis of Vzz holds 1.78 electrons, and the two across it 1.81 each on average. These counts move charge from anions to cations, so they compare only between sites with like neighbours, and to about 0.03 electron. In our tests an imbalance of under 0.2 electron followed the gradient poorly."]}, "run_times": {"this_property": ["r²SCAN+rVV10 single point with electric field gradients (22 atoms, 80 k-points): 12 s on 16 vCPUs (AMD EPYC).", "r²SCAN+rVV10 single point (22 atoms, 80 k-points): 17 s on 16 vCPUs (AMD EPYC).", "Together these used 7.7 vCPU-minutes."]}}